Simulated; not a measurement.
{"formula": "Na2PaTaN4", "space_group": "P2/m", "property": "effective masses", "method": {"name": "r²SCAN without spin–orbit coupling or phonons, as the bare bands' conductivity masses, averaged over each edge's carriers at 300 K", "program": "The DFT code and BoltzTraP2 26.3.1", "known_error": "We have no test on f bands, whose masses depend strongly on the functional."}, "notes": ["A carrier's mass is the harmonic mean over directions.", "The distance to the next band is the least at one k-point, among the states within 0.1 eV of the edge.", "In reality an actinide's 5f bands are much changed by spin–orbit coupling and by correlation, which are left out, so the figures for any edge that is made of them are only a rough guide.", "Coordinates of k are in the reciprocal axes of the conventional cell.", "The remaining notes are on the crystal's structure and ground state.", "Few compounds of Pa have been made, so a missing competing phase is likelier than usual.", "With spin–orbit coupling a gap in r²SCAN is usually too narrow, so it needn't be nearer the real one than the gap without."], "structure": {"cell": {"a": 5.794, "b": 3.334, "c": 5.962, "beta": 108.57}, "sites": [["Na", "1a", 0, 0, 0], ["Na", "1e", 0.5, 0.5, 0], ["Pa", "1f", 0, 0.5, 0.5], ["Ta", "1g", 0.5, 0, 0.5], ["N", "2m", 0.2533, 0, 0.6914], ["N", "2n", 0.2834, 0.5, 0.3116]], "relaxed_in": "r²SCAN", "starting_structure": "a calculated one from the Alexandria database"}, "values": {"electron_mass_mₑ": 0.78, "electron_masses_by_direction_mₑ": {"along b": 0.36, "at 8° from a": 1.1, "at 8° from the normal to the ab plane": 5.0}, "electron_density_of_states_mass_mₑ": 1.2, "effective_density_of_conduction_states_at_300_K_per_cm3": 3.2e+19, "conduction_bottom_at": "zone-boundary point k = (0.5, 0, −0.5)", "distance_to_the_next_conduction_band_eV": 0.93, "hole_mass_mₑ": 0.64, "hole_masses_by_direction_mₑ": {"along a": 0.34, "along b": 0.66, "normal to the ab plane": 5.6}, "hole_density_of_states_mass_mₑ": 1.0, "effective_density_of_valence_states_at_300_K_per_cm3": 2.6e+19, "valence_top_at": "zone-boundary point k = (0.5, 0.5, 0)", "distance_to_the_next_valence_band_eV": 0.54}, "ground_state": {"method": "r²SCAN", "program": "dft", "energy_above_hull_meV_per_atom": 53, "magnetic_order": "none"}, "notes_on_the_results": {"notes": ["The remaining notes are on the crystal's structure and ground state.", "At its size, the gap in r²SCAN is typically 20 to 40% too narrow, by our tests, and can be under half the real one."]}, "run_times": {"this_property": ["r²SCAN single point with band energies (8 atoms, 80 k-points, bands at 134 k-points): 18 s on 4 vCPUs (Intel Xeon).", "r²SCAN single point with band energies, 4 runs (8 atoms, 80 k-points): from 7 s (bands at 297 k-points) to 18 s (bands at 320 k-points) on 16 vCPUs (Intel Xeon), summing to 42 s.", "BoltzTraP2, band interpolation and Boltzmann transport (8 atoms, 2 bands, 650 irreducible k-points): 6 s on 4 vCPUs (AMD EPYC).", "Together these used 13 vCPU-minutes."]}}